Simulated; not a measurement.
{"material": "amorphous P₀.₈La₀.₂O₂.₃ on 4H-SiC", "family": "amorphous insulators on GaN and silicon carbide", "design": {"channel": "4H-SiC", "host": "P", "guest": "La", "share": 0.2, "nitrogen": 0}, "what": "band alignment of amorphous P₀.₈La₀.₂O₂.₃ on 4H-SiC(0001)", "method": "The line-up is the mean of 10 stacks in r²SCAN, and the insulator's edges are the median of 6 vibrating cells in dielectric-dependent PBE0. All were quenched with the learned potential PET-MAD. The channel's edges are HSE06's, with spin–orbit coupling. The code is our DFT code, but for the channel's lattice and spin–orbit shift and the permittivity, which are VASP's. The interfaces are abrupt, with no interlayer. A stack has a gap if r²SCAN gives it over 0.3 eV at its one k-point. The others are averaged in, and the barriers are unsound if they are the majority. The optical permittivity is from r²SCAN in VASP.", "check_against_measurements": {"summary": "Barriers for holes were compared with 18 photoemission values from three groups, mostly of simple oxides on GaN. A change of insulator within one group's values was 0.63 eV off, against 1.03 eV for predicting no change, but among the metal oxides alone it was hardly better than predicting no change. Barriers for electrons failed the same check (1.6 eV off, no better than no change), and oxynitrides, the interface's own dipole and the other properties are unchecked.", "properties": {"barrier for holes": {"bar": "missed, with an error in a change of 0.63 eV, where 0.5 was allowed and predicting no change gives 1.03", "least_change_taken_as_resolved": "0.65 eV"}}, "failed": {"barrier for electrons": "an error in a change of 1.63 eV, against a bar of 0.50 and 1.60 for predicting no change"}}, "known_limit": "Against 12 measured cases on GaN and SiC, ten of this method's conduction edges were within about 0.8 eV, as often high as low. MgO's was about 3 eV too low, and that of an oxide of Al and Ti 1.5 eV too high. So a change in the barrier for electrons between insulators was no better than predicting none.", "caveats": ["By our own rule, a cell is partly crystallised if its cations' strongest Bragg peak is over half a perfect crystal's. Glassy ones have 0.15 to 0.4 of it, and some lie between.", "The hybrid's gaps of these glasses can miss those of real films by about 2 eV either way. Silica's is 9.9 eV against a measured 8.9 (Afanas'ev and Stesmans, 2000), and MgO's barriers on GaN are 2.3 eV for holes and 0.1 for electrons, against a measured 1.2 and 2.8 (Supardan and colleagues, 2019)."], "percent_of_stacks_with_a_gap": 70.0, "channel_gap_ev": 3.137, "values": {"electron_barrier_ev": 4.643, "hole_barrier_ev": 1.251, "insulator_gap_ev": 9.031, "density_g_cm3": 2.716, "optical_permittivity": 2.275}, "standard_errors_of_sampling": {"electron_barrier_ev": 0.292, "hole_barrier_ev": 0.296, "insulator_gap_ev": 0.08, "density_g_cm3": 0.058, "optical_permittivity": 0.022}, "partly_crystallised_but_counted_with_the_rest": {"stacks": "0 of 10", "cells_of_the_glass": "0 of 6"}, "definitions": "The barrier for holes is the channel's valence edge less the insulator's, and that for electrons is the insulator's conduction edge less the channel's. By our own rule, the glass's valence edge passes over one filled level for every 20 anions, which in oxides usually puts it 0.2 to 0.7 eV under the highest, and with nitrogen can put it further. Its conduction edge passes over up to as many empty levels that are spread over fewer than ten atoms.", "run_times": ["r²SCAN and HSE06 on the channel's crystal in our DFT code (8 atoms): 8 s on 16 vCPUs (Intel Xeon).", "melt, quench and vibrations of the glass with PET-MAD, 6 runs (99 atoms): 812 to 2,364 s each on 4 vCPUs (AMD EPYC, Intel Xeon).", "r²SCAN relaxation of the glass in our DFT code, 6 runs (99 atoms): 220 to 445 s each on 16 vCPUs (AMD EPYC).", "levels of the glass in our DFT code, once with HSE06 and twice with dielectric-dependent PBE0, 6 runs (99 atoms): 234 to 857 s each on 16 vCPUs (AMD EPYC, Intel Xeon).", "melt and quench of the insulator on the channel with PET-MAD, 10 runs (279 atoms): 744 to 5,520 s each on 16 vCPUs (AMD EPYC, Intel Xeon).", "r²SCAN relaxation of the stack in our DFT code, 10 runs (375 atoms): 284 to 669 s each on 16 vCPUs (AMD EPYC, Intel Xeon)."]}